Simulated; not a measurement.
{"formula": "Mg3Nb2O8", "space_group": "Cmce", "property": "point defect", "of": {"defect": "Mg on Nb's site"}, "method": {"name": "r²SCAN supercell at one k-point, searched from several starting structures in PBEsol, corrected for its size, and set against HSE06's band edges", "program": "VASP 6.6.1, with our DFT code for the band edges and the permittivity, and pydefect 0.10.1 for the correction"}, "notes": ["Charges from +3 to −3 were calculated, in a supercell of 78 atoms whose images lie 10.5 Å apart. There, at one mean-value k-point, away from Γ, VASP relaxed 28 defect structures with PBEsol, and then, with r²SCAN, the best at each charge that the defect held. A relaxation stops, often at its first step in the second functional, once it is predicted to gain under 4 meV more in the first or 8 meV in the second, and that gain is counted. One that runs out of steps may have up to 50 meV left. The size correction (after Kumagai and Oba) uses a static permittivity of 8.1 to 9.1 by axis.", "Each charge's spin was chosen at a k-point that splits degenerate levels, and in PBEsol unless another came close there, so a higher one may be the true one. Only the nearest neighbours are listed, so longer bonds may be left out.", "The remaining notes are on the crystal's structure and ground state.", "In a wide-gap oxide of Ti, V, Nb, Ta, Mo or W, the gap in r²SCAN is typically 0 to 15% below the measured edge of absorption, by our tests."], "caution": "Some of these results are doubtful; see the notes after them.", "structure": {"cell": {"a": 6.124, "b": 11.861, "c": 8.574}, "sites": [["Mg", "4a", 0, 0, 0], ["Mg", "8e", 0.25, 0.1305, 0.25], ["Nb", "8f", 0, 0.1246, 0.6176], ["O", "8f", 0, 0.0012, 0.2423], ["O", "8f", 0, 0.2434, 0.2322], ["O", "16g", 0.2418, 0.1162, 0.4917]], "relaxed_in": "r²SCAN", "starting_structure": "a guess, made by putting other elements into another crystal's structure, and relaxing or resizing it with learned potentials"}, "values": {"stable_charges": null, "transition_levels": null}, "ground_state": {"method": "r²SCAN", "program": "our DFT code", "energy_above_hull_meV_per_atom": 46, "magnetic_order": "none"}, "notes_on_the_results": {"notes": ["The band edges are HSE06's, by our DFT code, 6.1 eV apart. Aligned by the mean electrostatic potential, HSE06's valence-band top lies 0.75 eV below r²SCAN's, and its conduction-band bottom 0.39 eV above r²SCAN's, whose gap is 4.97 eV with the supercell's settings. Unless it is said below, a deep level stays put while those edges move, so its depth changes by that edge's shift.", "The defect's levels aren't settled, since at a charge of −2 a run didn't finish or didn't settle.", "The study goes on without counting those runs of the defect, so none of the numbers below is settled. As the Fermi level rises through the gap, the defect's charge goes from +1 to 0, then −1, then −2, then −3. (+1/0) lies 1.43 eV above the valence-band top and 4.68 eV below the conduction-band bottom. (0/−1) lies 2.18 eV above the valence-band top and 3.93 eV below the conduction-band bottom. (−1/−2) lies 2.75 eV above the valence-band top and 3.36 eV below the conduction-band bottom. (−2/−3) lies 3.61 eV above the valence-band top and 2.50 eV below the conduction-band bottom.", "At a charge of −3, it has 4 O at 1.90 to 2.01 Å, where Nb had 4 O at 1.83 to 1.92 Å. At a charge of −2, with one unpaired electron and 78% of the atoms' spin on one O, it has 4 O at 1.90 to 2.03 Å, where Nb had 4 O at 1.83 to 1.92 Å. At a charge of −1, with two unpaired electrons and 84% of the atoms' spin on three O, it has 4 O at 1.91 to 1.98 Å, where Nb had 4 O at 1.83 to 1.92 Å. At a charge of 0, with three unpaired electrons and 80% of the atoms' spin on three O, it has 4 O at 1.91 to 1.98 Å, where Nb had 4 O at 1.83 to 1.92 Å. At a charge of +1, with two unpaired electrons and 88% of the atoms' spin on three O, it has 4 O at 1.81 to 2.01 Å, where Nb had 4 O at 1.83 to 1.92 Å, and lies 0.7 Å off the site, and 2 O atoms have moved 0.8 to 0.9 Å off their sites, and two O have formed a bond of 1.37 Å.", "Formation energy, not settled: 3.34 eV with the Fermi level in mid-gap (3.09 eV at the valence-band top and −5.27 eV at the conduction-band bottom), under the conditions of growth that favour the defect most, with chemical potentials, counted from the elements at 0 K, of −4.93 eV for Mg and −7.70 eV for Nb, in equilibrium with O₂ gas at 1000 K and 1 bar, solid Mg₄Nb₂O₉ from the Materials Project and solid MgNb₂O₆ from the Materials Project. Under the conditions that favour it least, it costs 4.11 eV more. Where the energy is below zero, the defect would form until it had moved the Fermi level. These energies put the crystal 46 meV per atom above its competing phases of other formulas, so it is taken as level with them, which narrows the chemical potentials' range or fixes them.", "At a charge of −1 the defect can capture an electron from the conduction-band bottom, which frees 3.36 eV. Its luminescence isn't settled, since its levels aren't, so these numbers are only for information. The atoms then move, by 4.8 amu^½ Å in mass-weighted distance, and give 0.92 eV to phonons, so the emission peaks at 2.44 eV. Of that relaxation, 0.40 eV is the correction for the cell's size, mostly for the ions' polarisation beyond it. The motion and its forces are only those within the cell. By the forces that set off that motion, the phonons' mean energy is 50 meV, and so the Huang–Rhys factor is 19. That makes the band 0.50 eV wide at half its height in the cold, and 0.58 eV at 300 K. The two states' parabolas cross 1.6 eV up, which is the classical barrier to capture without light. Any error in HSE06's gap passes into these energies.", "At a charge of −2 at least one starting structure didn't settle, or rearranged the whole cell, and is left out."], "on_the_method": {"known_error": "This sort of defect wasn't checked systematically, but donors' levels deeper than 0.1 eV were 0.4 eV from measured ones on average, and anion vacancies' 0.6 eV; formation energies were 0.5 eV off for Schottky and Frenkel pairs, nearly all in halides, and a like calculation of neutral oxygen vacancies was 0.8 eV off."}}, "run_times": {"this_property": ["Our DFT code, r²SCAN single point (26 atoms, 45 k-points): 11 s on 4 vCPUs (Intel Xeon).", "Our DFT code, HSE06 single point with band energies (26 atoms, 3×3×3 k-mesh, bands at 4 k-points): 2.0 min on 16 vCPUs (Intel Xeon).", "Our DFT code, r²SCAN single point with band energies (26 atoms, 90 k-points, bands at 4 k-points): 23 s on 4 vCPUs (Intel Xeon).", "Our DFT code, r²SCAN DFPT Γ-point phonons, permittivity and Born charges with their ground state (26 atoms, 45 k-points, further k-points of its own for the field's response): 55 s on 16 vCPUs (AMD EPYC).", "pydefect, finite-size charge corrections, 30 runs: 1 to 3 s each on 4 vCPUs, summing to 60 s.", "Its runs, timed or not, include those on the perfect crystal, and any on an element, but not those behind its hull of competing phases."]}}